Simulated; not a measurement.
{"formula": "Tl3MnCl7", "space_group": "P4/mbm", "property": "orbital make-up of the electronic states", "method": {"name": "r²SCAN+U+rVV10 (U = 1.7 eV on Mn), with Löwdin's projections of the states", "program": "our DFT code", "known_error": "In our tests on eleven compounds of Cr to Ni, VASP's U, which acts on other orbitals than our DFT code's, gave the d states 1 to 9 points more of the valence edge, in one made the lowest empty state another band's, and moved the d states' centre up by up to 0.4 eV and the anion's p down by up to 0.6 in the five where those were compared, while another choice of orbitals often changes a share by 10 to 60% of itself."}, "notes": ["Our DFT code projects the states on free atoms' orbitals, made orthogonal by Löwdin's method, and our own script averages over energy, so counts and shares are approximate.", "A shell's centre is the mean energy of the middle 80% of its filled states, over all its element's atoms, and its marks are the means around their 10% and 90% points. Its count includes its share of the bonds, so a formally empty shell has one too.", "Energies are from the valence-band top, and states are counted down to −12 eV, or −17 for Tl 6s, Tl 6p and Cl 3p. A shell may have gaps between its marks, so its centre is a mean and needn't be a level. Weight in a distant band can pull a mark far out, and the centre too.", "The U lowers the filled states of the shell that it acts on and raises the empty ones, so these figures depend on its size.", "The shares of the highest filled and the lowest empty state are means over any states that are degenerate with them. Those within 0.3 eV can differ, since a flatter band nearby can outweigh that state.", "The rest of the states lies in shells that aren't named, such as most elements' outer s, or in no orbital, as between the atoms. Most metals' empty p shells aren't projected on, so their neighbours' counts and shares take in part of that weight.", "These states are calculated without spin–orbit coupling, which would split Tl 6p.", "The remaining notes are on the crystal's structure and ground state.", "In our tests on five chlorides and bromides, the gap in r²SCAN with a U was up to 1.5 eV too narrow.", "r²SCAN+U+rVV10 can choose the wrong magnetic order, or give one to a crystal that really has none."], "structure": {"cell": {"a": 9.353, "c": 6.682}, "sites": [["Tl", "2a", 0, 0, 0], ["Tl", "4h", 0.176, 0.676, 0.5], ["Mn", "2d", 0, 0.5, 0], ["Cl", "2b", 0, 0, 0.5], ["Cl", "4g", 0.1714, 0.6714, 0], ["Cl", "8k", 0.3798, 0.8798, 0.2464]], "relaxed_in": "r²SCAN+U+rVV10 (U = 1.7 eV on Mn)", "starting_structure": "a calculated one from the Alexandria database"}, "values": {"filled_shells": {"Tl 6s": {"electrons_per_atom": 1.9, "centre_eV": -3.09, "lower_mark_eV": -4.9, "upper_mark_eV": -0.6}, "Tl 6p": {"electrons_per_atom": 0.7, "centre_eV": null, "lower_mark_eV": null, "upper_mark_eV": -0.9}, "Mn 3d": {"electrons_per_atom": 5.1, "centre_eV": -4.38, "lower_mark_eV": -5.3, "upper_mark_eV": -2.1}, "Cl 3p": {"electrons_per_atom": 5.4, "centre_eV": -2.13, "lower_mark_eV": -4.5, "upper_mark_eV": -0.6}}, "shares_within_0.3_eV_of_the_valence_band_top_percent": {"Cl 3p": 77, "Tl 6s": 20, "Tl 6p": 1, "Mn 3d": 1, "the rest": 1}, "shares_within_0.3_eV_of_the_conduction_band_bottom_percent": {"Cl 3p": 57, "Mn 3d": 33, "Tl 6s": 4, "Tl 6p": 3, "the rest": 3}, "shares_of_the_highest_filled_state_percent": {"Cl 3p": 81, "Tl 6s": 18, "the rest": 1}, "shares_of_the_lowest_empty_state_percent": {"Cl 3p": 52, "Mn 3d": 31, "Tl 6s": 10, "Tl 6p": 4, "the rest": 3}, "other_spins_edge_below_the_valence_band_top_eV": 0.03, "other_spins_edge_above_the_conduction_band_bottom_eV": 1.73, "top_and_bottom_have_opposite_spins": false}, "ground_state": {"method": "r²SCAN+U+rVV10", "program": "our DFT code", "energy_above_hull_meV_per_atom": 103, "magnetic_order": "ferromagnetic"}, "notes_on_the_results": {"notes": ["Part of Tl 6p lies far down, among the s bands, which pull its lower mark down to −15.0 eV, and can pull its centre too, which comes out at −5.07 eV, so neither is given as a value."]}, "run_times": {"this_property": ["Our DFT code, r²SCAN+U+rVV10 single point with density of states (22 atoms, 45 k-points, 324-point k-mesh for the density of states, spin-polarised): 1.9 min on 16 vCPUs (Intel Xeon)."]}}